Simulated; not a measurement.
{"formula": "Sc7Cl10", "space_group": "C2/m", "property": "Bader charges", "method": {"name": "r²SCAN, with Bader's analysis of the density", "program": "our DFT code", "known_error": "In our tests on over 100 crystals, our DFT code's and VASP's mean charges of an element differed by 0.01 e in the median, and by about 0.3 e at most, in perchlorates, where our DFT code's match a calculation with all the electrons."}, "notes": ["Sites are numbered by element in the order of the structure's list, and are given only where an element's atoms differ by 0.05 e or more.", "A range is over the atoms of one site, which the magnetic order or its distortion makes unlike.", "A Bader charge is not an oxidation state: in a salt it's usually smaller, and in an alloy it also counts how the atoms share the space.", "Our own script averages the atoms' charges, and gives any maximum of the density on a bond between two like atoms of a non-metal or metalloid to those atoms.", "The remaining notes are on the crystal's structure and ground state.", "r²SCAN can choose the wrong magnetic order, or give one to a crystal that really has none."], "caution": "The crystal's structure or ground state is in some doubt; see the notes after the results.", "structure": {"cell": {"a": 18.981, "b": 3.55, "c": 12.334, "beta": 91.31}, "sites": [["Sc", "2a", 0, 0, 0], ["Sc", "4i", 0.1849, 0, 0.531], ["Sc", "4i", 0.3092, 0, 0.7048], ["Sc", "4i", 0.3316, 0, 0.2471], ["Cl", "4i", 0.1028, 0, 0.3571], ["Cl", "4i", 0.1086, 0, 0.8759], ["Cl", "4i", 0.2172, 0, 0.1449], ["Cl", "4i", 0.4121, 0, 0.4043], ["Cl", "4i", 0.4431, 0, 0.883]], "relaxed_in": "r²SCAN", "starting_structure": "a measured one from the Crystallography Open Database"}, "values": {"mean_charges_e": {"Sc": 1.17, "Cl": -0.77}, "charges_of_unlike_sites_e": {"Sc1": 1.83, "Sc2": {"from": 1.06, "to": 1.22}, "Sc3": {"from": 0.66, "to": 0.91}, "Sc4": 1.26}, "mean_basin_volumes_Å3": {"Sc": 15.4, "Cl": 30.0}, "electrons_outside_the_atoms_per_formula_unit": 0.52}, "ground_state": {"method": "r²SCAN", "program": "our DFT code", "energy_above_hull_meV_per_atom": 16, "magnetic_order": "ferrimagnetic", "kind_of_order_is_decided_in_this_method": false}, "notes_on_the_results": {"notes": ["The density has maxima away from the nuclei, whose 0.52 electrons per formula unit belong to no atom.", "The remaining notes are on the crystal's structure and ground state.", "The magnetic order is undecided, since most of the net moment is that of Sc spins, alone or in chains or layers, on which the other spins' couplings largely cancel, and no order was obtained that differs only in that these alternate.", "The pattern of the opposed spins is in doubt, since the order that was lowest in rougher runs seems to lack a change of structure by which the ground state gained.", "In its magnetic order, a distortion shifts atoms by up to 0.08 Å, which is averaged out in the structure that is given.", "In r²SCAN, a gap as narrow as this crystal's is often half the real one, or less."]}, "run_times": {"this_property": ["Our DFT code, r²SCAN single point with Bader charges (68 atoms, 36 k-points, spin-polarised): 9.4 min on 16 vCPUs (AMD EPYC)."]}}